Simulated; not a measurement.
{"formula": "CaSbF5", "space_group": "Pbcm", "property": "electric field gradients and quadrupole couplings", "method": {"name": "r²SCAN", "program": "dft", "known_error": "In our tests on 74 crystals, 83 quadrupole couplings of various elements lay typically 10% from the measured ones, and within 25% four times in five, though small ones can be far off."}, "notes": ["The gradients are for atoms at rest. Vzz is the tensor's principal value of largest size. A coupling is the size of eQVzz/h, for the isotope's tabulated quadrupole moment Q (Stone, IAEA, INDC(NDS)-0833, 2021). A site's number counts its element's sites in the structure's order.", "Spin–orbit coupling is left out, which can move the gradients at and beside Sb. In our tests it moved some heavy elements' by next to nothing, and Bi's in Bi₂Se₃ by over half.", "The remaining notes are on the crystal's structure and ground state.", "The gap of a halide in r²SCAN is typically 25 to 35% too narrow, by our tests."], "values": {"sites": {"Ca": {"Vzz_1e21_V_per_m2": 1.45, "asymmetry": 0.47, "isotope": "43Ca", "quadrupole_coupling_size_MHz": 1.43, "highest_NQR_line_MHz": 0.3}, "Sb": {"Vzz_1e21_V_per_m2": -33.1, "asymmetry": 0.28, "Vzz_axis": "towards a neighbouring F", "isotope": "121Sb", "quadrupole_coupling_size_MHz": 435, "highest_NQR_line_MHz": 128}, "F1": {"Vzz_1e21_V_per_m2": 12.1, "asymmetry": 0.07}, "F2": {"Vzz_1e21_V_per_m2": 7.09, "asymmetry": 0.25}, "F3": {"Vzz_1e21_V_per_m2": 7.06, "asymmetry": 0.25}}}, "structure": {"cell": {"a": 4.107, "b": 8.27, "c": 11.381}, "sites": [["Ca", "4c", -0.0139, 0.25, 0], ["Sb", "4d", 0.3697, 0.0575, 0.25], ["F", "4d", 0.0236, 0.2212, 0.25], ["F", "8e", 0.0522, 0.5118, 0.6099], ["F", "8e", 0.5046, 0.7167, 0.1091]], "relaxed_in": "r²SCAN", "starting_structure": "a calculated one from the Open Quantum Materials Database"}, "ground_state": {"method": "r²SCAN", "program": "dft", "energy_above_hull_meV_per_atom": 12, "magnetic_order": "none"}, "notes_on_the_results": {"notes": ["By Löwdin's projections, Sb's p orbital along the axis of Vzz holds 0.65 electrons, and the two across it 0.42 each on average. These counts move charge from anions to cations, so they compare only between sites with like neighbours, and to about 0.03 electron. In our tests such counts followed large changes of a gradient, but not always those of about 10%."]}, "run_times": {"this_property": ["r²SCAN single point with electric field gradients (28 atoms, 120 k-points): 6 s on 16 vCPUs (AMD EPYC).", "r²SCAN single point (28 atoms, 120 k-points): 10 s on 16 vCPUs (AMD EPYC).", "Together these used 4.3 vCPU-minutes."]}}